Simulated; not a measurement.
{"formula": "Ba3MgSi2", "space_group": "Ibam", "property": "effective masses", "method": {"name": "r²SCAN without spin–orbit coupling or phonons, as the bare bands' conductivity masses, averaged over each edge's carriers at 300 K", "program": "The DFT code and BoltzTraP2 26.3.1"}, "notes": ["A carrier's mass is the harmonic mean over directions.", "The distance to the next band is the least at one k-point, among the states within 0.1 eV of the edge."], "caution": "Some of these results are doubtful; see the notes after them.", "structure": {"cell": {"a": 7.806, "b": 15.335, "c": 6.966}, "sites": [["Ba", "4a", 0, 0, 0.25], ["Ba", "8j", 0.1877, 0.3197, 0], ["Mg", "4b", 0.5, 0, 0.25], ["Si", "8j", 0.207, 0.6067, 0]], "relaxed_in": "r²SCAN", "starting_structure": "a calculated one from the Alexandria database"}, "values": {"electron_mass_mₑ": 0.33, "electron_masses_by_direction_mₑ": {"along c": 0.24, "along a": 0.25, "along b": 1.1}, "electron_density_of_states_mass_mₑ": 0.37, "effective_density_of_conduction_states_at_300_K_per_cm3": 5.5e+18, "conduction_bottom_at": "Γ", "distance_to_the_next_conduction_band_eV": 0.51, "hole_mass_mₑ": 0.82, "hole_masses_by_direction_mₑ": {"along c": 0.51, "along a": 0.77, "along b": 2.4}, "hole_density_of_states_mass_mₑ": 1.1, "effective_density_of_valence_states_at_300_K_per_cm3": 2.9e+19, "valence_top_at": "Γ", "distance_to_the_next_valence_band_eV": 0.09}, "ground_state": {"method": "r²SCAN", "program": "dft", "energy_above_hull_meV_per_atom": 77, "magnetic_order": "none"}, "notes_on_the_results": {"notes": ["The gap of these bands, 0.25 eV, is well under HSE06's with spin–orbit coupling, 0.46, so a light band's mass is probably too light.", "The remaining notes are on the crystal's structure and ground state.", "In r²SCAN, a gap as narrow as this crystal's is often half the real one, or less."], "on_the_method": {"known_error": "These bands' gap is far from HSE06's, which our tests don't cover, and a light band's mass can then be off by a factor of two or more."}}, "run_times": {"this_property": ["r²SCAN single point with band energies (12 atoms, 48 k-points, bands at 30 k-points): 15 s on 4 vCPUs (AMD EPYC).", "r²SCAN single point with band energies, 5 runs (12 atoms, 48 k-points): from 13 s (bands at 216 k-points) to 27 s (bands at 258 k-points) on 16 vCPUs (AMD EPYC), summing to 95 s.", "BoltzTraP2, band interpolation and Boltzmann transport (12 atoms, 5 bands, 637 irreducible k-points): 13 s on 4 vCPUs (AMD EPYC).", "Together these used 27 vCPU-minutes."]}}